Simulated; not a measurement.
{"formula": "Ti2Rh5As", "space_group": "Pbam", "property": "optical response and colour of a metal", "method": {"name": "r²SCAN", "program": "dft", "known_error": "In our tests on 21 metals, its reflectance near 633 nm missed the measured one by 4 percentage points in the median, but by 19 to 28 in copper, TiN and AuAl₂, and in an earlier test by 38 in VN."}, "notes": ["The spectrum is that of independent particles, without local fields or spin–orbit coupling. The free electrons' damping isn't calculated, but taken as 0.1 eV. The transitions between bands are smeared by 0.1 eV, and their lifetimes, which would smooth peaks and dips, are left out.", "A reflectance is a flat surface's at normal incidence, and the colour is that of its mirror reflection in daylight. They and ε are means over polarisations. The film is free-standing and has that mean ε, and the sunlight is AM1.5G. The sphere is far smaller than the wavelength, and a value for a range is a mean over photon energy."], "caution": "Some of these results are doubtful; see the notes after them.", "values": {"unscreened_plasma_energy_of_free_electrons_eV": null, "polarisation_of_plasmon_and_onset": "none, as they are those of the mean ε", "lowest_plasmon_eV": null, "interband_onset_eV": null, "reflectance_percent": {"450 nm": 62, "550 nm": 56, "633 nm": 57, "650 nm": 57}, "permittivity_at_633_nm": {"ε1": 18, "ε2": 32}, "interband_ε2": {"0.5 eV": 54, "0.75 eV": 47, "1 eV": 35, "1.25 eV": 31, "1.5 eV": 30, "2 eV": 31, "3 eV": 35, "5 eV": 10}, "colour_CIELAB": {"L*": 80, "a*": 1, "b*": -5, "C*": 5}, "sunlight_absorbed_by_an_opaque_piece_percent": 42, "daylight_through_a_10_nm_film_percent": 12, "width_of_hyperbolic_range_eV": 0.0, "absorption_of_a_small_sphere_in_water_um2_per_um3": {"400 to 700 nm": 6.2, "700 to 1350 nm": 2.8}, "mean_interband_ε2_from_800_to_2500_nm": 39}, "structure": {"cell": {"a": 5.423, "b": 10.526, "c": 3.934}, "sites": [["Ti", "4g", 0.1707, 0.1438, 0], ["Rh", "2b", 0, 0, 0.5], ["Rh", "4g", 0.1914, 0.3924, 0], ["Rh", "4h", 0.0723, 0.7418, 0.5], ["As", "2d", 0, 0.5, 0.5]], "relaxed_in": "r²SCAN", "starting_structure": "a calculated one from the Alexandria database"}, "ground_state": {"method": "r²SCAN", "program": "dft", "energy_above_hull_meV_per_atom": 0, "magnetic_order": "none"}, "notes_on_the_results": {"notes": ["In this method it is a semimetal, whose few free carriers depend on how the Fermi level is smeared. Their plasma energy comes out about 1.1 eV (0.9 along a, 1.1 along b and 1.3 along c), which is too rough to count as a value, and the plasmon gets none either.", "Up to 8 eV, the mean ε₂ of the transitions between bands has local peaks of 53 at 0.5 eV and 39 at 2.7 eV. It is already over 1 at 0.3 eV, the lowest energy that is looked at, so no onset is given.", "At 633 nm, depending on the polarisation, it reflects 57% along a, 58% along b and 55% along c, a contrast of 3 points.", "The absorption of a small sphere of it in water has no strong, clear peak between 0.5 and 5 eV, but rises to 50 μm² per μm³ by 5 eV. The sphere's plasmon needs ε₁ near −3.5 and a small ε₂.", "From 2.76 eV to 2.99 eV, ε₁ is negative for one polarisation and positive for another. But to count as hyperbolic it has to be larger in size than ε₂ in both, and no such range is 0.05 eV wide. Within that stretch it comes nearest at 2.89 eV, where ε is 0.79 + 36i along a, 5.5 + 40i along b and −4.7 + 36i along c."]}, "run_times": {"this_property": ["r²SCAN single point with independent-particle optics (16 atoms, 288 k-points, 144-point k-mesh for the optics, 266 bands, k·p interpolation between the k-points): 5.9 min on 4 vCPUs (AMD EPYC)."]}}